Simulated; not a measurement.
{"formula": "Rb3UCl7", "space_group": "Cm", "property": "Bader charges", "method": {"name": "r²SCAN+U (U = 1 eV on uranium), with Bader's analysis of the density", "program": "our DFT code", "known_error": "In our tests on over 100 crystals, our DFT code's and VASP's mean charges of an element differed by 0.01 e in the median, and by about 0.3 e at most, in perchlorates, where our DFT code's match a calculation with all the electrons."}, "notes": ["Sites are numbered by element in the order of the structure's list, and are given only where an element's atoms differ by 0.05 e or more.", "A Bader charge is not an oxidation state: in a salt it's usually smaller, and in an alloy it also counts how the atoms share the space.", "Our own script averages the atoms' charges, and gives any maximum of the density on a bond between two like atoms of a non-metal or metalloid to those atoms.", "The values leave out spin–orbit coupling.", "The remaining notes are on the crystal's structure and ground state.", "The ground state's moments on uranium are the spins alone, without the orbital moments that spin–orbit coupling brings. The real moments on uranium, and their order, may be quite different, or they may vanish.", "In our tests on UO₂, CeO₂ and CeF₃, the gap in r²SCAN+U was about 1 to 3 eV too narrow (against the measured gaps in Chen and Kaltsoyannis, J. Phys. Chem. C 126, 11426, 2022; Lukens et al., Chemical Science, 2023; and Itoh et al., Journal of Luminescence, 2009).", "With spin–orbit coupling a gap in r²SCAN+U is usually too narrow, so it needn't be nearer the real one than the gap without.", "r²SCAN+U can choose the wrong magnetic order, or give one to a crystal that really has none."], "caution": "The crystal's structure or ground state is in some doubt; see the notes after the results.", "structure": {"cell": {"a": 11.059, "b": 10.233, "c": 8.399, "beta": 126.76}, "sites": [["Rb", "2a", 0, 0, 0], ["Rb", "4b", -0.0111, 0.2726, 0.4108], ["U", "2a", 0.4456, 0, 0.8599], ["Cl", "2a", 0.1524, 0, 0.4851], ["Cl", "2a", 0.2972, 0, 0.0182], ["Cl", "2a", 0.6275, 0, 0.7518], ["Cl", "4b", 0.135, 0.3343, 0.1662], ["Cl", "4b", 0.3773, 0.246, 0.7041]], "relaxed_in": "r²SCAN+U (U = 1 eV on uranium)", "starting_structure": "a calculated one from the Alexandria database"}, "values": {"mean_charges_e": {"Rb": 0.88, "U": 2.47, "Cl": -0.73}, "charges_of_unlike_sites_e": {"Cl1": -0.78, "Cl2": -0.72, "Cl3": -0.71, "Cl4": -0.73, "Cl5": -0.72}, "mean_basin_volumes_Å3": {"Rb": 28.8, "U": 18.8, "Cl": 34.6}}, "ground_state": {"method": "r²SCAN+U", "program": "our DFT code", "energy_above_hull_meV_per_atom": 30, "magnetic_order": "ferromagnetic", "kind_of_order_is_decided_in_this_method": false}, "notes_on_the_results": {"notes": ["The basins leave out 9% of the cell, where the density is under 0.001 electrons per bohr³.", "The remaining notes are on the crystal's structure and ground state.", "The magnetic order is undecided, since the lowest states are too close to rank with confidence. The spins lie 7.5 Å or more apart and hardly couple, so they would be paramagnetic at all but the lowest temperatures."]}, "run_times": {"this_property": ["Our DFT code, r²SCAN+U single point with Bader charges (11 atoms, 128 k-points, spin-polarised): 72 s on 16 vCPUs (Intel Xeon)."]}}